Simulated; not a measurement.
{"formula": "Nb2VIr", "space_group": "Ama2", "property": "relaxed structure and formation energy", "method": {"name": "r²SCAN", "program": "our DFT code", "known_error": "On alloys and other crystals with few anions or none in our tests, it missed measured formation enthalpies by 0.05 eV per atom and volumes by 1.5% on average. Its competing phases and elements may have used any of our builds. Put on one zero, their energies agreed within 0.13 meV per atom in nine of ten, but about one magnetic run in fifty ended in another state."}, "notes": ["A learned potential took the relaxation's first steps, and DFT finished it. No distortion of lower symmetry was looked for, except any that an order of spins or orbitals brings, so the crystal may be unstable against one.", "The values with spin–orbit coupling rest on a further run, with no atom moved. All the others leave it out. In our tests on six compounds, our DFT code and VASP differed by 0.01 eV per atom on average in the coupling's effect on the formation energy.", "The hull is built from a list of measured and predicted phases of these elements, in the same method. Most of those were relaxed by a learned potential and then loosely by DFT, which in a few left the potential's cell as it was.", "In our tests the cohesive energies of 22 transition metals missed by 0.4 eV per atom on average, and a compound carries its elements' errors in proportion.", "The states at the Fermi level are averaged over about 0.1 eV.", "A label such as Nb1 counts that element's sites, in the structure's order.", "The formation energy is relative to bcc Nb, bcc V and fcc Ir."], "values": {"formation_energy_eV_per_atom": -0.463, "energy_above_hull_meV_per_atom": 49, "cohesive_energy_eV_per_atom": 6.63, "band_gap_eV": 0.0, "states_at_fermi_level_per_eV_per_atom": 0.56, "unenhanced_sommerfeld_coefficient_mJ_per_K2_per_mol_of_atoms": 1.32, "density_g_per_cm3": 11.18, "volume_Å3_per_atom": 15.92, "magnetic_order": "none", "formation_energy_with_spin_orbit_eV_per_atom": -0.474, "band_gap_with_spin_orbit_eV": 0.0, "states_at_fermi_level_with_spin_orbit_per_eV_per_atom": 0.57, "dimensions_of_bonding": 3, "is_polar": true, "nearest_neighbours_Å": {"Nb–V": 2.49, "Nb–Nb": 2.53, "Nb–Ir": 2.78}, "neighbours": {"Nb1": "6 Nb (2 at 2.53, 2 at 3.07 and 2 at 3.11 Å), 4 Ir (2 at 2.78 and 2 at 2.84 Å) and 4 V (2 at 3.04 and 2 at 3.10 Å)", "Nb2": "4 V (1 at 2.49, 1 at 2.52 and 2 at 3.09 Å), 4 Ir (1 at 2.78, 1 at 2.83 and 2 at 2.84 Å) and 6 Nb (2 at 3.07, 2 at 3.09 and 2 at 3.11 Å)", "V": "8 Nb (2 at 2.49 to 2.52 and 6 at 3.04 to 3.10 Å), 4 Ir (1 at 2.78 and 3 at 2.82 Å) and 2 V at 3.08 Å", "Ir": "8 Nb (3 at 2.78, 1 at 2.83 and 4 at 2.84 Å) and 4 V (1 at 2.78 and 3 at 2.82 Å) [icosahedron]"}, "lowest_mixture_of_other_formulas": [{"formula": "Nb3Ir", "space_group": "Pm-3n", "share_of_atoms": 0.667, "formation_energy_eV_per_atom": -0.487, "structure_is_from": "the Materials Project"}, {"formula": "V3Ir", "space_group": "Pm-3n", "share_of_atoms": 0.333, "formation_energy_eV_per_atom": -0.563, "structure_is_from": "the Materials Project"}], "energy_above_that_mixture_meV_per_atom": 49}, "structure": {"cell": {"a": 5.063, "b": 7.101, "c": 7.086}, "sites": [["Nb", "4a", 0, 0, 0], ["Nb", "4b", 0.25, 0.1246, 0.3814], ["V", "4b", 0.25, 0.3761, 0.1303], ["Ir", "4b", 0.25, 0.2474, 0.7533]], "relaxed_in": "r²SCAN", "before_relaxation": {"source": "a calculated one from the Open Quantum Materials Database", "space_group": "Ama2", "cell": {"a": 5.098, "b": 7.119, "c": 7.101}, "sites": [["Nb", "4a", 0, 0, 0], ["Nb", "4b", 0.25, 0.1253, 0.381], ["V", "4b", 0.25, 0.3764, 0.1299], ["Ir", "4b", 0.25, 0.2471, 0.7536]]}}, "notes_on_the_results": {"notes": ["Another structure of this formula, one built by analogy with a form of Ta₂VIr, in space group Fm-3m, lies 114 meV per atom above the crystal.", "No lower state came from starting with parallel or opposed spins."]}, "run_times": {"relaxation_and_ground_state": ["The learned potential PET-OMat, first guess at the structure, which DFT may not use (8 atoms): 10 s on 4 vCPUs (AMD EPYC).", "Our DFT code, r²SCAN single point, 8 runs (8 atoms): from 10 s (256 k-points, light settings) to 32 s (700 k-points) on 4 vCPUs (AMD EPYC), summing to 2.6 min.", "Our DFT code, r²SCAN single point, 4 runs (16 atoms, 128 k-points, spin-polarised, light settings): 19 to 27 s each on 16 vCPUs (AMD EPYC), summing to 88 s.", "Our DFT code, r²SCAN relaxation, 2 runs (8 atoms, 4 steps): 10 s (288 k-points) and 17 s (700 k-points) on 16 vCPUs (AMD EPYC).", "Our DFT code, r²SCAN single point with band energies (8 atoms, 320 k-points, bands at 272 k-points): 13 s on 16 vCPUs (AMD EPYC).", "Our DFT code, r²SCAN single point with density of states (8 atoms, 128 k-points, 1,024-point k-mesh for the density of states): 21 s on 4 vCPUs (AMD EPYC).", "Our DFT code, r²SCAN+SOC single point with density of states (8 atoms, 128 k-points, 1,024-point k-mesh for the density of states): 25 s on 16 vCPUs (AMD EPYC).", "Together these used 53 vCPU-minutes."]}}